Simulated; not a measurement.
{"formula": "Sr2La2CuMnO8", "space_group": "C2/m", "property": "refractive index and optical absorption", "method": {"name": "r²SCAN+U by independent particles, moved to HSE06's gap, without excitons, local fields, phonons or spin–orbit coupling", "program": "dft", "known_error": "We have no test on magnets, and in our tests on 54 other crystals with direct gaps over 1.2 eV, it missed the refractive index measured below the gap by 3% on average."}, "notes": ["HSE06 can hold up moments and open a false gap in a compound that is really a metal, as many with one d electron or a mixed valence are.", "The onsets share the error of HSE06's gap. In our tests on 44 magnetic insulators of 3d metals, HSE06 missed the measured gap, mostly an edge of absorption, by 0.7 eV on average, and was usually too wide.", "The remaining notes are on the crystal's structure and ground state.", "r²SCAN binds monovalent Cu in oxides too weakly against divalent Cu and the metal, by about 0.1 eV for each Cu atom in our test against measurement. So it makes Cu₂O unstable against CuO and Cu, though the real one is stable.", "r²SCAN+U can choose the wrong magnetic order, or give one to a crystal that really has none."], "caution": "Some of these results are doubtful; see the notes after them.", "values": {"refractive_index_at_long_wavelengths": 2.45, "electronic_permittivity": 6.02, "refractive_index_at_589_nm": 2.79, "refractive_index_at_589_nm_by_polarisation": {"nearly perpendicular to the bc plane": 2.28, "at 4° from c": 2.82, "along b": 3.34}, "birefringence_at_long_wavelengths": 0.57, "birefringence_at_589_nm": 1.066, "abbe_number": null, "onset_of_direct_absorption_at_1_per_μm_eV": 1.6, "onset_above_band_gap_eV": 0.05, "onset_of_direct_absorption_at_10_per_μm_eV": 1.93, "direct_absorption_at_589_nm_per_μm": 13, "efficiency_of_an_ideal_solar_cell_0.5_μm_thick_by_direct_absorption_percent": 29.4}, "structure": {"cell": {"a": 13.447, "b": 3.78, "c": 15.25, "beta": 106.92}, "sites": [["Sr", "4i", 0.3525, 0, 0.2168], ["Sr", "4i", 0.3579, 0, 0.9637], ["La", "4i", 0.3601, 0, 0.4638], ["La", "4i", 0.3654, 0, 0.7112], ["Cu", "4i", 0.0057, 0, 0.6269], ["Mn", "4i", 0.005, 0, 0.8758], ["O", "2a", 0, 0, 0], ["O", "2c", 0, 0, 0.5], ["O", "4i", 0.004, 0, 0.753], ["O", "4i", 0.1514, 0, 0.1695], ["O", "4i", 0.1566, 0, 0.915], ["O", "4i", 0.1797, 0, 0.4205], ["O", "4i", 0.1871, 0, 0.6644], ["O", "4i", 0.5014, 0, 0.8746], ["O", "4i", 0.4984, 0, 0.3754]], "relaxed_in": "r²SCAN+U (U = 1.7 eV on Mn)", "starting_structure": "a calculated one from the Alexandria database"}, "ground_state": {"method": "r²SCAN+U", "program": "dft", "energy_above_hull_meV_per_atom": 7, "magnetic_order": "antiferromagnetic"}, "notes_on_the_results": {"notes": ["Every transition is moved up by 1.19 eV, which makes the least direct gap 1.60 eV, as in HSE06. The band gap in HSE06 is 1.55 eV, and without phonons nothing is absorbed between the two.", "The transition across r²SCAN+U's least direct gap is weak: its Kane energy 2|p|²/m is 0.22 eV, as a mean over polarisations. No transition at that point up to 3.0 eV higher has a mean Kane energy of 1 eV.", "Some polarisation reaches 1 per μm at 1.60 eV, and at 2.52 eV all of them do, a spread of 0.93 eV. The first polarisation lies at 4° from c and the last perpendicular to the bc plane, 87° apart.", "Up to 9 eV, the mean ε₂, smoothed by 0.1 eV, has peaks of 4.1 at 2.2 eV and 6.0 at 2.9 eV.", "Light of 589 nm lies above the direct gap, so the index there is the real part of a complex one, which we haven't tested and which can change fast with the wavelength. The mean index doesn't rise from 656 nm to 486, where it is 2.77 and 2.58, so it has no Abbe number.", "Sunlight (AM1.5G) offers 27.3 mA/cm² above the band gap of 1.55 eV, of which a film 500 nm thick on a mirror, with no reflection at its front, absorbs 25.6. With only the radiative loss of a perfect absorber with that gap, a film's efficiency would be 29.4%. That is as uncertain as the absorption near the edge.", "The shift exceeds the gap that it corrects, so the strength of the absorption near the edge is uncertain. Where that absorption is strong, the index is uncertain too, even at long wavelengths. In a magnet one shift for all transitions is crude, and those within an ion's own shell, which colour many such crystals, are missing. r²SCAN+U misplaces the f levels of La, so the transitions from or to them are unreliable.", "The remaining notes are on the crystal's structure and ground state.", "The crystal has moments on Cu, which has no U, and in our tests on such compounds the gap in r²SCAN+U was typically a third of HSE06's."]}, "run_times": {"this_property": ["HSE06 single point with band energies (56 atoms, 6 k-points, bands at 8 k-points, spin-polarised): 65 s on 32 vCPUs (AMD EPYC).", "r²SCAN+U single point with independent-particle optics (56 atoms, 96 k-points, 565 bands, k·p interpolation between the k-points, spin-polarised): 9.7 min on 32 vCPUs (AMD EPYC).", "r²SCAN+U single point with independent-particle optics (56 atoms, 96 k-points, 1 k-point for the optics, 220 empty bands, spin-polarised): 3.9 min on 32 vCPUs (AMD EPYC).", "Together these used 7.8 vCPU-hours."]}}